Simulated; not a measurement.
{"formula": "As5Te7I", "space_group": "Cm", "property": "surface energy and band edges", "of": {"face": "(1 0 -1)", "terminations": ["Te, with Te at 0.49 Å and Te at 0.85 Å beneath it as cut", "I, with Te at 0.63 Å beneath it as cut"]}, "method": {"name": "r²SCAN+rVV10 on a slab, with HSE06 for the band edges that are marked so", "program": "dft", "known_error": "In our tests on ten faces, ionisation energies were on average 0.4 eV off in HSE06 and 0.8 in r²SCAN, and up to 1.1 and 1.7 too low (MgO), and seven faces' affinities 0.3 and 0.4 eV off on average, and up to 0.9 and 1.2; the surface energy is untested."}, "notes": ["Layers, chains or molecules can stay where the learned potential left them, with forces under the limit, so the outer atoms' moves are unsure.", "The cut breaks no bond between nearest neighbours.", "The slab's two sides differ, so its energy and stress are their means, and any pair of numbers is in the order of the terminations.", "The slab is bare and stoichiometric. A learned potential (PET-OMat) chose its cut and starting positions, from which r²SCAN+rVV10 relaxed it, with its middle held. A reconstruction may have been missed.", "The values leave out spin–orbit coupling."], "caution": "Some of these results are doubtful; see the notes after them.", "values": {"mean_surface_energy_J_per_m2": 0.19, "ionisation_energy_eV": [4.87, 4.84], "electron_affinity_eV": [4.52, 4.49], "ionisation_energy_hse06_eV": [4.97, 4.94], "electron_affinity_hse06_eV": [4.37, 4.34], "mean_tensile_surface_stress_averaged_over_directions_N_per_m": 0.2, "outer_atoms_move_out_from_slab_middle_A": [{"Te": 0.0}, {"I": -0.07}]}, "structure": {"cell": {"a": 14.602, "b": 3.984, "c": 14.404, "beta": 109.48}, "sites": [["As", "2a", 0, 0, 0], ["As", "2a", 0.0383, 0, 0.6251], ["As", "2a", 0.302, 0, 0.7435], ["As", "2a", 0.3541, 0, 0.4149], ["As", "2a", 0.6852, 0, 0.2019], ["Te", "2a", 0.1586, 0, 0.3325], ["Te", "2a", 0.1926, 0, 0.0582], ["Te", "2a", 0.4688, 0, 0.1126], ["Te", "2a", 0.5749, 0, 0.5161], ["Te", "2a", 0.7642, 0, 0.8511], ["Te", "2a", 0.8462, 0, 0.5616], ["Te", "2a", 0.8826, 0, 0.2886], ["I", "2a", 0.4969, 0, 0.8095]], "relaxed_in": "r²SCAN+rVV10", "starting_structure": "a calculated one from the Materials Project", "slab": {"atoms": 39, "thickness_A": 17.8, "surface_cell": {"a": 3.98, "b": 16.75, "gamma": 90.0}}}, "ground_state": {"method": "r²SCAN+rVV10", "program": "dft", "energy_above_hull_meV_per_atom": 29, "magnetic_order": "none"}, "notes_on_the_results": {"notes": ["Another cut of this face, which the learned potential puts about as low or lower, wasn't calculated to the end or failed a check.", "The remaining notes are on the crystal's structure and ground state.", "Another structure of this formula, one from the Materials Project in space group Cm too but with its atoms arranged differently, lies 16 meV per atom below the crystal.", "In r²SCAN+rVV10, a gap as narrow as this crystal's is often half the real one, or less."]}, "run_times": {"this_property": ["The learned potential PET-OMat, first guess at the structure, which DFT may not use (13 atoms): 8 s on 4 vCPUs (AMD EPYC).", "The learned potential PET-OMat, screening and relaxations of candidate slabs, 5 runs (at most 128 atoms): from 30 s (1 face) to 4.2 min (18 faces) on 16 vCPUs, summing to 8.3 min.", "r²SCAN+rVV10 single point, 24 runs: from 10 s (26 atoms, 10 k-points, cell with vacuum) to 3.3 min (65 atoms, 28 k-points, cell with vacuum) on 16 vCPUs, summing to 22 min.", "r²SCAN+rVV10 single point (26 atoms, 5 k-points, cell with vacuum): 25 s on 4 vCPUs (AMD EPYC).", "r²SCAN+rVV10 relaxation in a fixed cell, 4 runs (12 k-points, cell with vacuum): from 40 s (26 atoms, 5 steps) to 2.1 min (39 atoms, 8 steps) on 16 vCPUs (AMD EPYC), summing to 4.9 min.", "r²SCAN+rVV10 single point with band energies, 2 runs (39 atoms, cell with vacuum): 1.7 min (16 k-points, bands at 21 k-points) and 1.8 min (24 k-points, bands at 24 k-points) on 16 vCPUs (AMD EPYC).", "r²SCAN+rVV10 single point with band energies, 2 runs (13 atoms, bands at 1 k-point): 22 s (48 k-points) and 25 s (54 k-points) on 4 vCPUs (Intel Xeon).", "HSE06 single point with band energies (13 atoms, 48 k-points, bands at 6 k-points): 39 s on 32 vCPUs (AMD EPYC).", "HSE06 single point, 2 runs (26 atoms, cell with vacuum): 62 s (5 k-points) and 2.2 min (10 k-points) on 16 vCPUs (AMD EPYC).", "Together these used 12 vCPU-hours.", "These runs were for 7 cuts of its faces together."]}}